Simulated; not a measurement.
{"formula": "K2MgZr2Se6", "space_group": "C2/m", "property": "phonon spectrum", "method": {"name": "harmonic phonons by finite displacements in r²SCAN+rVV10", "program": "The DFT code for the forces and phonopy 4.13 for the dynamical matrices, with our own scripts for the force constants, their interpolation and the sums", "known_error": "In our tests of r²SCAN on insulators without moments, the highest optical frequency at Γ, without any longitudinal shift, was typically 1.3% from the measured one (91 crystals) and the entropy at 298 K 1.2% (62), with nine in ten within about 6 and 4%, but one soft polar mode was 30% too low. Those tests had phonopy's usual interpolation, and not this one, which hasn't been tested against measurement. It's least sure for the softest sound waves, which it can make too stiff or too soft, and so for the displacements, above all in layers, chains or molecules."}, "notes": ["The force constants are from frozen waves at 6 distinct wavevectors, on a superlattice that is at least 13 Å across.", "The LO–TO splitting is from Born charges and ε∞ found by perturbation theory with r²SCAN.", "The optical frequencies at Γ are without the shift of the longitudinal modes.", "The sums over the modes are given whether or not the crystal survives to each temperature, and leave out anharmonicity and thermal expansion.", "An instability between the calculated wavevectors could be missed, as could a weak one to a uniform strain.", "The Debye temperature is that of a Debye spectrum with the same mean frequency, and can lie far from the usual one, which rests on the sound waves.", "Wavevectors q are in the reciprocal axes of the conventional cell. After ≡ comes the shortest equivalent one.", "The remaining notes are on the crystal's structure and ground state.", "The gap in r²SCAN+rVV10 is typically 20 to 30% too narrow, by our tests."], "values": {"has_imaginary_modes": false, "highest_frequency_cm-1": 281, "optical_frequencies_at_gamma_cm-1": [69, 81, 84, 84, 93, 103, 108, 108, 110, 125, 133, 135, 138, 140, 147, 153, 157, 159, 159, 160, 164, 165, 174, 194, 194, 208, 209, 217, 222, 266], "highest_longitudinal_frequency_at_gamma_cm-1": 281, "frequencies_at_zone_boundary_cm-1": {"q = (0, 0, 1/2)": [31, 32, 55, 68, 77, 86, 88, 91, 92, 95, 121, 122, 128, 131, 131, 131, 134, 148, 152, 156, 157, 161, 162, 162, 169, 176, 195, 205, 209, 214, 217, 222, 280], "q = (1, 0, 0) ≡ (0, 1, 0)": [41, 55, 66, 72, 76, 86, 86, 89, 94, 96, 101, 111, 113, 121, 133, 134, 142, 143, 152, 155, 162, 164, 166, 174, 175, 186, 192, 196, 209, 217, 239, 255, 258], "q = (1, 0, 1/2) ≡ (0, 1, 1/2)": [45, 54, 63, 79, 83, 85, 85, 87, 88, 97, 98, 117, 120, 121, 131, 136, 142, 145, 153, 156, 159, 163, 164, 167, 174, 184, 194, 200, 217, 221, 230, 248, 254], "q = (1/2, 1/2, 1/2)": [46, 54, 59, 73, 76, 79, 87, 88, 95, 96, 103, 109, 113, 125, 133, 140, 146, 149, 150, 153, 160, 164, 166, 166, 179, 182, 193, 193, 211, 224, 236, 246, 258], "q = (1/2, 1/2, 0)": [48, 55, 60, 76, 80, 84, 89, 90, 95, 101, 105, 105, 121, 123, 124, 134, 138, 145, 154, 154, 161, 162, 164, 171, 175, 182, 195, 196, 209, 221, 242, 249, 256]}, "dispersion_cm-1": {"(ζ, 0, 0)": {"ζ = 0": [0, 0, 0, 69, 84, 84, 84, 93, 104, 108, 110, 118, 125, 133, 135, 140, 142, 147, 153, 157, 159, 159, 163, 165, 173, 193, 194, 208, 209, 216, 222, 255, 270], "ζ = 1/2*": [55, 59, 59, 68, 77, 77, 92, 92, 98, 100, 105, 115, 116, 123, 128, 136, 140, 148, 149, 155, 158, 164, 165, 175, 177, 181, 192, 194, 196, 213, 248, 254, 260], "ζ = 1": [41, 55, 66, 72, 76, 86, 86, 89, 94, 96, 101, 111, 113, 121, 133, 134, 142, 143, 152, 155, 162, 164, 166, 174, 175, 186, 192, 196, 209, 217, 239, 255, 258]}, "(0, ζ, 0)": {"ζ = 0": [0, 0, 0, 69, 81, 84, 87, 93, 103, 108, 108, 110, 133, 133, 135, 138, 140, 147, 157, 158, 159, 160, 163, 165, 174, 192, 194, 208, 209, 217, 217, 262, 266], "ζ = 1/2*": [26, 38, 58, 66, 76, 83, 89, 95, 95, 101, 104, 109, 112, 134, 137, 140, 141, 147, 150, 154, 158, 162, 166, 172, 182, 183, 195, 196, 202, 230, 240, 248, 261], "ζ = 1": [41, 55, 66, 72, 76, 86, 86, 89, 94, 96, 101, 111, 113, 121, 133, 134, 142, 143, 152, 155, 162, 164, 166, 174, 175, 186, 192, 196, 209, 217, 239, 255, 258]}, "(0, 0, ζ)": {"ζ = 0": [0, 0, 0, 69, 82, 84, 84, 93, 103, 108, 108, 110, 125, 133, 135, 140, 144, 147, 153, 157, 159, 159, 161, 165, 174, 187, 193, 194, 208, 209, 217, 222, 281], "ζ = 1/4*": [21, 22, 37, 68, 80, 83, 85, 94, 97, 99, 113, 120, 125, 131, 132, 137, 143, 147, 152, 156, 156, 161, 164, 166, 170, 177, 194, 203, 209, 211, 217, 222, 280], "ζ = 1/2": [31, 32, 55, 68, 77, 86, 88, 91, 92, 95, 121, 122, 128, 131, 131, 131, 134, 148, 152, 156, 157, 161, 162, 162, 169, 176, 195, 205, 209, 214, 217, 222, 280]}}, "density_of_states": {"bin_width_cm-1": 20, "percent_of_modes": [0, 2, 5, 9, 12, 11, 10, 14, 13, 10, 3, 4, 6, 1, 0]}, "mean_frequency_cm-1": 141, "mean_frequency_by_element_cm-1": {"K": 119, "Mg": 196, "Zr": 144, "Se": 138}, "debye_temperature_of_the_mean_frequency_K": 270, "widest_gap_cm-1": 0, "zero_point_energy_meV_per_atom": 26.2, "vibrational_free_energy_meV_per_atom": {"50 K": 25, "100 K": 21, "200 K": -2, "298 K": -35, "600 K": -182, "1000 K": -437}, "vibrational_entropy_J_per_K_mol_atoms": {"50 K": 4.6, "100 K": 14.0, "200 K": 28.2, "298 K": 37.5, "600 K": 54.6, "1000 K": 67.2}, "isochoric_heat_capacity_J_per_K_mol_atoms": {"50 K": 9.0, "100 K": 17.7, "200 K": 22.7, "298 K": 23.9, "600 K": 24.7, "1000 K": 24.8}, "isochoric_specific_heat_at_298_K_J_per_g_K": 0.346, "mean_on_site_force_constant_N_per_m": {"K": 35, "Mg": 60, "Zr": 139, "Se": 101}, "rms_displacement_along_one_axis_at_298_K_Å": {"K": 0.139, "Mg": 0.123, "Zr": 0.106, "Se": 0.101}, "rms_displacement_along_one_axis_at_0_K_Å": {"K": 0.063, "Mg": 0.064, "Zr": 0.043, "Se": 0.044}, "rms_displacement_by_axis_at_298_K_Å": {"K": {"a": 0.146, "b": 0.15, "c": 0.12}, "Mg": {"a": 0.116, "b": 0.112, "c": 0.139}, "Zr": {"a": 0.099, "b": 0.103, "c": 0.114}, "Se": {"a": 0.101, "b": 0.099, "c": 0.104}}}, "structure": {"cell": {"a": 6.744, "b": 11.696, "c": 8.02, "beta": 106.05}, "sites": [["K", "4g", 0, 0.1647, 0], ["Mg", "2c", 0, 0, 0.5], ["Zr", "4h", 0, 0.333, 0.5], ["Se", "4i", 0.2765, 0, 0.3022], ["Se", "8j", 0.2348, 0.1687, 0.6973]], "relaxed_in": "r²SCAN+rVV10", "starting_structure": "a calculated one from the Alexandria database"}, "ground_state": {"method": "r²SCAN+rVV10", "program": "dft", "energy_above_hull_meV_per_atom": 0, "magnetic_order": "none"}, "notes_on_the_results": {"notes": ["For the interpolation, each force constant, apart from the dipoles' part, which is summed by Ewald's method, is shared among its pair's periodic images, with weights that fall as the seventh power of their distance, and the shares are then adjusted to meet Born and Huang's conditions of rotational invariance and zero stress. That leaves the modes at the superlattice's own wavevectors as they were calculated.", "The zone's boundary is listed only where a wave doubles the cell. The softest mode there has 62% of its kinetic energy on Se and 35% on Zr, and moves the atoms mostly along b. Zr moves furthest.", "The spectrum has no gap wider than 6 cm⁻¹.", "The dispersion's lines are in the reciprocal axes of the conventional cell, and run from Γ up to the wave that doubles the primitive cell. A point with * is interpolated, which is least sure for the lowest branches, and can make a real mode imaginary, or an imaginary one real. At ζ = 0 the longitudinal modes have their shift for that direction."]}, "run_times": {"this_property": ["r²SCAN+rVV10 single point (11 atoms, 96 k-points): 40 s on 4 vCPUs (Intel Xeon).", "r²SCAN+rVV10 single point, 89 runs: from 7 s (11 atoms, 96 k-points) to 80 s (22 atoms, 48 k-points) on 16 vCPUs, summing to 49 min.", "r²SCAN DFPT permittivity and Born charges with their ground state (11 atoms, 48 k-points, further k-points of its own for the field's response): 71 s on 16 vCPUs (Intel Xeon).", "phonopy, phonon spectrum and thermal properties from given force constants (11 atoms): 4 s on 4 vCPUs (AMD EPYC).", "phonopy, phonon spectrum and thermal properties from given force constants (11 atoms): 30 s on 1 vCPU (Intel Xeon).", "phonopy, phonon density of states from given force constants (11 atoms): 10 s on 1 vCPU (Intel Xeon).", "phonopy, phonon dispersion from given force constants (11 atoms): 1 s on 1 vCPU (Intel Xeon).", "Together these used 13 vCPU-hours."]}}